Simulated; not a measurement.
{"formula": "La3In5S12", "space_group": "Ia-3d", "property": "effective masses", "method": {"name": "r²SCAN+rVV10 without spin–orbit coupling or phonons, as the bare bands' conductivity masses, averaged over each edge's carriers at 300 K", "program": "The DFT code and BoltzTraP2 26.3.1", "known_error": "We have no test on bands as narrow as its holes', whose masses depend strongly on the functional, and whose real carriers often hop as small polarons, while in our tests the electrons' masses of 12 semiconductors were 8% off HSE06's."}, "notes": ["The distance to the next band is the least at one k-point, among the states within 0.1 eV of the edge.", "Spin–orbit coupling splits a degenerate valence top, and in our tests on nine cubic crystals made the holes' density-of-states mass 1.8 times lighter.", "The remaining notes are on the crystal's structure and ground state.", "The gap in r²SCAN+rVV10 is typically 20 to 30% too narrow, by our tests."], "caution": "The crystal's structure or ground state is in some doubt; see the notes after the results.", "values": {"electron_mass_mₑ": 0.3, "electron_density_of_states_mass_mₑ": 0.29, "effective_density_of_conduction_states_at_300_K_per_cm3": 4e+18, "conduction_bottom_at": "Γ", "distance_to_the_next_conduction_band_eV": 0.13, "hole_mass_mₑ": 3.3, "hole_density_of_states_mass_mₑ": 6.3, "effective_density_of_valence_states_at_300_K_per_cm3": 4e+20, "valence_top_at": "Γ", "distance_to_the_next_valence_band_eV": 0.0}, "structure": {"cell": {"a": 15.866}, "sites": [["La", "24c", 0.125, 0, 0.25], ["In", "16a", 0, 0, 0], ["In", "24d", 0.375, 0, 0.25], ["S", "96h", 0.0252, 0.0621, 0.6501]], "relaxed_in": "r²SCAN+rVV10", "starting_structure": "a calculated one from the Alexandria database"}, "ground_state": {"method": "r²SCAN+rVV10", "program": "dft", "energy_above_hull_meV_per_atom": 6, "magnetic_order": "none"}, "notes_on_the_results": {"notes": ["Three bands meet at the valence top, to within 5 meV.", "The remaining notes are on the crystal's structure and ground state.", "Learned potentials relaxed some other structures of this formula and put them higher, and DFT didn't calculate them, so one may still be lower."]}, "run_times": {"this_property": ["r²SCAN+rVV10 single point with band energies, 7 runs (80 atoms, 2×2×2 k-mesh): from 12 s (bands at 4 k-points) to 27 min (bands at 320 k-points) on 16 vCPUs, summing to 40 min.", "BoltzTraP2, band interpolation and Boltzmann transport (80 atoms, 24 bands, 127 irreducible k-points): 5 s on 4 vCPUs (AMD EPYC).", "Together these used 11 vCPU-hours."]}}